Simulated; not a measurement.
{"formula": "CeCd(PO4)2", "space_group": "I-4m2", "property": "effective masses", "method": {"name": "r²SCAN without spin–orbit coupling or phonons, as the bare bands' conductivity masses, averaged over each edge's carriers at 300 K", "program": "The DFT code and BoltzTraP2 26.3.1"}, "notes": ["A carrier's mass is the harmonic mean over directions.", "The distance to the next band is the least at one k-point, among the states within 0.1 eV of the edge.", "Values are capped at 50 mₑ. A heavier mass is only rough, and the interpolation's noise can make it far too light.", "Coordinates of k are in the reciprocal axes of the conventional cell.", "The remaining notes are on the crystal's structure and ground state.", "The gap of an oxide of Zn, Cd, In or tetravalent Sn in r²SCAN is often half the real one."], "caution": "Some of these results are doubtful; see the notes after them.", "values": {"electron_mass_mₑ": "over 50", "electron_masses_by_direction_mₑ": {"in the ab plane": "over 50", "along c": "over 50"}, "electron_density_of_states_mass_mₑ": "over 50", "conduction_bottom_at": "near k = (0.67, 0, 0)", "distance_to_the_next_conduction_band_eV": 0.0, "hole_mass_mₑ": 3.7, "hole_masses_by_direction_mₑ": {"in the ab plane": 3.0, "along c": 6.9}, "hole_density_of_states_mass_mₑ": 5.6, "effective_density_of_valence_states_at_300_K_per_cm3": 3.4e+20, "valence_top_at": "Γ", "distance_to_the_next_valence_band_eV": 0.08}, "structure": {"cell": {"a": 6.945, "c": 6.097}, "sites": [["Ce", "2a", 0, 0, 0], ["Cd", "2c", 0, 0.5, 0.25], ["P", "2b", 0, 0, 0.5], ["P", "2d", 0, 0.5, 0.75], ["O", "8i", 0.1723, 0, 0.6595], ["O", "8i", 0.3239, 0, 0.0958]], "relaxed_in": "r²SCAN", "starting_structure": "a calculated one, made by putting other elements into a structure from the Materials Project or the Crystallography Open Database and relaxing it with the learned potential PET-OMat"}, "ground_state": {"method": "r²SCAN", "program": "dft", "energy_above_hull_meV_per_atom": 0, "magnetic_order": "none"}, "notes_on_the_results": {"notes": ["Electrons, whose edge lies at a point near k = (0.67, 0, 0): 62 mₑ in the ab plane and 50.0 along c, with a harmonic mean of 57. Their density-of-states mass, with all bands and valleys, is 56 mₑ. At the edge's own wavevector, the next band lies 0.07 eV higher. Among the states within 0.1 eV of the edge, that vertical distance falls to zero.", "The gap of these bands, 1.76 eV, is well under HSE06's with spin–orbit coupling, 2.94, so their edges may be other states than the real ones, or have other shapes.", "The conduction band may be cerium's 4f, which r²SCAN misplaces."], "on_the_method": {"known_error": "We have no test on bands as narrow as its electrons' and holes', whose masses depend strongly on the functional, and whose real carriers often hop as small polarons."}}, "run_times": {"this_property": ["r²SCAN single point with band energies, 2 runs (12 atoms, 4×4×4 k-mesh): 11 s (bands at 40 k-points) and 11 s (bands at 34 k-points) on 4 vCPUs (AMD EPYC).", "r²SCAN single point with band energies, 3 runs (12 atoms, 4×4×4 k-mesh): from 13 s (bands at 213 k-points) to 23 s (bands at 320 k-points) on 16 vCPUs, summing to 55 s.", "BoltzTraP2, band interpolation and Boltzmann transport (12 atoms, 10 bands, 247 irreducible k-points): 9 s on 4 vCPUs (Intel Xeon).", "Together these used 17 vCPU-minutes."]}}